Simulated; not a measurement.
{"formula": "FrZnCmTe3", "space_group": "Cmcm", "property": "relaxed structure and formation energy", "method": {"name": "r²SCAN+rVV10", "program": "dft", "known_error": "On compounds of Pa to Cm in our tests, with or without rVV10, it missed over 50 measured formation enthalpies by 0.07 to 0.08 eV per atom and 147 volumes by 2.2% on average."}, "notes": ["DFT took every step of the relaxation. No distortion of lower symmetry was looked for, except any that an order of spins or orbitals brings, so the crystal may be unstable against one.", "The values with spin–orbit coupling rest on a further run, with no atom moved and the spins started along c. All the others leave it out. With Pa to Cm we haven't tested the coupling's effect on the formation energy against measurement, and it can differ much between functionals and between programs.", "The hull is built from a list of measured and predicted phases of these elements, in the same method. Most of those were relaxed by a learned potential and then loosely by DFT, which in a few left the potential's cell as it was.", "The density takes Cm's mass number as 247.", "A label such as Te1 counts that element's sites, in the structure's order.", "Our list of phases has no other structure of this formula, so none was compared.", "Nearly all the compounds of Cm and Fr from which the hull is built are copies of like elements' compounds, so a missing competing phase is likelier than usual.", "Francium and curium have no stable isotopes, so this crystal is radioactive.", "Its gap is called direct or indirect in the zone of the magnetic cell, which is twice as large as the crystal's primitive cell and folds its bands.", "The gap in r²SCAN+rVV10 is typically 20 to 30% too narrow, by our tests.", "With spin–orbit coupling a gap in r²SCAN+rVV10 is usually too narrow, so it needn't be nearer the real one than the gap without.", "r²SCAN+rVV10 can choose the wrong magnetic order, or give one to a crystal that really has none."], "caution": "Some of these results are doubtful; see the notes after them.", "values": {"formation_energy_eV_per_atom": -1.229, "energy_above_hull_meV_per_atom": 0, "band_gap_eV": 1.8, "gap_is_direct": true, "least_direct_gap_eV": 1.8, "density_g_per_cm3": 6.82, "volume_Å3_per_atom": 37.26, "magnetic_order": "antiferromagnetic", "kind_of_order_is_decided_in_this_method": true, "net_moment_μB_per_formula_unit": 0.0, "formation_energy_with_spin_orbit_eV_per_atom": -1.214, "band_gap_with_spin_orbit_eV": 1.52, "dimensions_of_bonding": 3, "is_polar": false, "nearest_neighbours_Å": {"Zn–Te": 2.64, "Cm–Te": 3.1, "Fr–Te": 3.88}, "neighbours": {"Fr": "8 Te (2 at 3.88, 4 at 3.91 and 2 at 4.19 Å)", "Zn": "4 Te (2 at 2.64 and 2 at 2.76 Å) [ZnTe₄ tetrahedron, angles 107 to 116°]", "Cm": "6 Te (2 at 3.10 and 4 at 3.13 Å) [CmTe₆ octahedron]", "Te1": "2 Zn at 2.76 Å (107° apart), 2 Cm at 3.10 Å and 2 Fr at 3.88 Å", "Te2": "1 Zn at 2.64 Å, 2 Cm at 3.13 Å and 3 Fr (2 at 3.91 and 1 at 4.19 Å)"}, "shortest_distances_of_other_pairs_Å": {"Zn–Cm": 3.76}, "lowest_mixture_of_other_formulas": [{"formula": "FrCmTe2", "space_group": "P6_3/mmc", "share_of_atoms": 0.667, "formation_energy_eV_per_atom": -1.543, "structure_is_by_analogy": true}, {"formula": "ZnTe", "space_group": "F-43m", "share_of_atoms": 0.333, "formation_energy_eV_per_atom": -0.534, "structure_is_from": "the Materials Project"}], "energy_above_that_mixture_meV_per_atom": -22}, "structure": {"cell": {"a": 4.439, "b": 17.046, "c": 11.816}, "sites": [["Fr", "4c", 0, 0.2579, 0.25], ["Zn", "4c", 0, 0.5408, 0.25], ["Cm", "4a", 0, 0, 0], ["Te", "4c", 0, 0.9443, 0.25], ["Te", "8f", 0, 0.3775, 0.5602]], "relaxed_in": "r²SCAN+rVV10", "before_relaxation": {"source": "a guess, made by putting other elements into another crystal's structure, with its cell estimated from like compounds, by learned potentials and a fit to DFT's volumes", "space_group": "Cmcm", "cell": {"a": 4.53, "b": 17.269, "c": 12.05}, "sites": [["Fr", "4c", 0, 0.2529, 0.25], ["Zn", "4c", 0, 0.5351, 0.25], ["Cm", "4a", 0, 0, 0], ["Te", "4c", 0, 0.9394, 0.25], ["Te", "8f", 0, 0.3802, 0.563]]}}, "notes_on_the_results": {"notes": ["Through its 4 Te, Zn shares edges with 4 Cm, and corners with 2 Zn (Zn–Te–Zn 107°). Through its 6 Te, Cm shares edges with 4 Zn and 2 Cm, and corners with 2 Cm (Cm–Te–Cm 144°). That count leaves out Fr.", "The formation energy is relative to bcc Fr (a calculated form, as the solid has never been made), hcp Zn, antiferromagnetic distorted double hcp Cm and trigonal Te.", "The relaxed crystal is itself among the listed phases, one built by analogy with a form of CsSmZnTe₃.", "Its band edges weren't searched for again with spin–orbit coupling, so its gap with that may be too wide."]}, "run_times": {"relaxation_and_ground_state": ["r²SCAN+rVV10 single point, 6 runs (12 atoms, spin-polarised): from 1.7 min (24 k-points, light settings) to 2.3 min (48 k-points, light settings) on 4 vCPUs (Intel Xeon), summing to 11 min.", "r²SCAN+rVV10 single point, 8 runs (24 atoms, spin-polarised): from 27 s (12 k-points, light settings) to 3.7 min (48 k-points) on 16 vCPUs, summing to 9.8 min.", "r²SCAN+rVV10 relaxation, 4 runs (spin-polarised): from 1.7 min (12 atoms, 120 k-points, 3 steps) to 4.4 min (24 atoms, 72 k-points, 4 steps) on 16 vCPUs (Intel Xeon), summing to 11 min.", "r²SCAN+rVV10 relaxation (24 atoms, 48 k-points, spin-polarised, 4 steps): 12 min on 32 vCPUs (Intel Xeon).", "r²SCAN+rVV10 single point with band energies, 3 runs (24 atoms, spin-polarised): from 45 s (8 k-points, bands at 8 k-points) to 4.8 min (72 k-points, bands at 54 k-points) on 16 vCPUs (Intel Xeon), summing to 7.2 min.", "r²SCAN+rVV10+SOC single point with band energies (24 atoms, 8 k-points, bands at 8 k-points): 12 min on 16 vCPUs (Intel Xeon).", "Together these used 18 vCPU-hours."]}}